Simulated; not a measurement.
{"formula": "Sr2PdSb", "space_group": "P2_1/m", "property": "magnetic ground state among collinear orders", "method": {"name": "r²SCAN+rVV10", "program": "dft", "known_error": "On metals with no moment on V to Ni or in an f shell in our tests, it told rightly whether a magnet has a net moment or is an antiferromagnet in 4 of 7, gave moments to 7 of 18 that have no magnetic order, and made weak magnets' moments several times too large. Its competing phases and elements may have used any of our builds. Put on one zero, their energies agreed within 0.13 meV per atom in nine of ten, but about one magnetic run in fifty ended in another state."}, "notes": ["The moments are spins alone, and a site's is that within a sphere whose radius is about 0.4 of its atom's shortest bond.", "A label such as Sr2 counts that element's sites, in the structure's order.", "The values leave out spin–orbit coupling."], "caution": "Some of these results are doubtful; see the notes after them.", "structure": {"cell": {"a": 6.291, "b": 4.713, "c": 8.858, "beta": 110.04}, "sites": [["Sr", "2e", 0.194, 0.25, 0.4211], ["Sr", "2e", 0.7193, 0.25, 0.9389], ["Pd", "2e", 0.176, 0.25, 0.778], ["Sb", "2e", 0.6375, 0.25, 0.2875]], "relaxed_in": "r²SCAN+rVV10", "starting_structure": "a calculated one from the Alexandria database"}, "values": {"magnetic_order": "antiferromagnetic", "kind_of_order_is_decided_in_this_method": true, "net_moment_μB_per_formula_unit": 0.0, "list_of_orders": [{"order": "the ground state's order", "energy_meV_per_magnetic_atom": -4.0}, {"order": "parallel spins", "energy_meV_per_magnetic_atom": 0}, {"order": "no moments", "energy_meV_per_magnetic_atom": 5.4}]}, "ground_state": {"method": "r²SCAN+rVV10", "program": "dft", "energy_above_hull_meV_per_atom": 137}, "notes_on_the_results": {"notes": ["By their coarse meshes of k-points, the list's energies can be several meV off.", "Spins are parallel out to 4.71 Å, and opposed in all of the Sb–Sb pairs at 5.21 Å and in none at 5.33 Å. DFT often gives a metal weak moments that the real one lacks, so this one's may not be real.", "This is the lowest state found from seven collinear starts. The list's distances and energies, per magnetic atom, are from rougher runs with fewer k-points, on the structure relaxed from parallel spins. With the full k-points, and relaxed only where that promised a gain, this state lies 4.1 meV per magnetic atom below parallel spins. Relaxing this order promised next to no gain, so its structure is the one to which the parallel start relaxed. Most of the moment lies outside the spheres of the atoms that count as magnetic, so these energies aren't couplings between those atoms' spins. The atoms that count as magnetic here are half of the Sr and all of the Sb."]}}